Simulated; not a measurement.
{"series": "One layer on MoSe₂, antiparallel, on a common lattice", "what_changes": "the upper layer", "about": "These values are gathered from the members' own records, and the series may have further members that aren't given here. A pair of members is compared in the methods that have both. The methods disagree on it if two put it in opposite orders, each by more than any stated margin, and it's otherwise too close to tell if one is within that margin. Signs are counted likewise. A percentage is null where the mean size is within the margin. Agreement between methods doesn't show that they're right.", "quantities": [{"quantity": "the size of the change in the potential's step between the two hollow stackings, in mV", "methods_and_checks": ["Plane-wave PAW DFT in VASP, for free-standing layers with static nuclei, each in its method's own structure. Any values in HSE06 or the RPA are instead single points on the r²SCAN+rVV10 structures. Each layer's type of structure is assumed, and it may never have been made in that form. r²SCAN+rVV10's steps are 10% off measured ones in bilayers and 20% in thicker stacks, for BN and dichalcogenides. It puts MoS₂'s above those of WS₂, MoSe₂ and WSe₂, where the one study of all four puts it lowest. Barriers, binding energies and gaps weren't checked against measurements, and the one wall's width that was is 51% too large. "], "members": [{"member": "H-MoSTe (S–Mo–Te from the bottom)", "r²SCAN+rVV10": 39.9, "LDA": 61.0, "HSE06-D3(BJ)": 32.9}, {"member": "H-MoSTe (Te–Mo–S from the bottom)", "r²SCAN+rVV10": 20.4, "LDA": 19.2, "HSE06-D3(BJ)": 17.2}, {"member": "H-WSTe (S–W–Te from the bottom)", "LDA": 43.0, "HSE06-D3(BJ)": 24.3}, {"member": "H-WSTe (Te–W–S from the bottom)", "r²SCAN+rVV10": 14.7, "LDA": 7.5, "HSE06-D3(BJ)": 12.7}, {"member": "MoSSe (Se–Mo–S from the bottom)", "r²SCAN+rVV10": 7.3, "LDA": 9.7, "HSE06-D3(BJ)": 5.8}, {"member": "MoSSe (S–Mo–Se from the bottom)", "r²SCAN+rVV10": 17.2, "LDA": 23.5, "HSE06-D3(BJ)": 13.3}, {"member": "WSSe (Se–W–S from the bottom)", "r²SCAN+rVV10": 4.1, "LDA": 3.0, "HSE06-D3(BJ)": 3.2}, {"member": "WSSe (S–W–Se from the bottom)", "r²SCAN+rVV10": 13.8, "LDA": 18.1, "HSE06-D3(BJ)": 11.4}]}, {"quantity": "the barrier to sliding out of the lower hollow, in meV per cell"}, {"quantity": "the binding energy, in meV/Å²"}, {"quantity": "the spacing in the lower hollow, in Å", "methods_and_checks": ["Plane-wave PAW DFT in VASP, for free-standing layers with static nuclei, each in its method's own structure. Any values in HSE06 or the RPA are instead single points on the r²SCAN+rVV10 structures. Each layer's type of structure is assumed, and it may never have been made in that form. r²SCAN+rVV10's steps are 10% off measured ones in bilayers and 20% in thicker stacks, for BN and dichalcogenides. It puts MoS₂'s above those of WS₂, MoSe₂ and WSe₂, where the one study of all four puts it lowest. Barriers, binding energies and gaps weren't checked against measurements, and the one wall's width that was is 51% too large. "], "members": [{"member": "H-MoSTe (S–Mo–Te from the bottom)", "r²SCAN+rVV10": 3.162, "LDA": 2.968}, {"member": "H-MoSTe (Te–Mo–S from the bottom)", "r²SCAN+rVV10": 3.426, "LDA": 3.191}, {"member": "H-WSTe (S–W–Te from the bottom)", "r²SCAN+rVV10": 3.177, "LDA": 2.987}, {"member": "H-WSTe (Te–W–S from the bottom)", "r²SCAN+rVV10": 3.416, "LDA": 3.18}, {"member": "MoSSe (Se–Mo–S from the bottom)", "r²SCAN+rVV10": 3.271, "LDA": 3.059}, {"member": "MoSSe (S–Mo–Se from the bottom)", "r²SCAN+rVV10": 3.181, "LDA": 2.975}, {"member": "MoSe₂", "r²SCAN+rVV10": 3.257, "LDA": 3.046}, {"member": "WSSe (Se–W–S from the bottom)", "r²SCAN+rVV10": 3.282, "LDA": 3.068}, {"member": "WSSe (S–W–Se from the bottom)", "r²SCAN+rVV10": 3.192, "LDA": 2.996}], "agreement": {"margin": 0.005, "all methods": {"on_each_member's_sign": {"agree": 9, "disagree": 0}, "on_each_pair's_order": {"agree": 35, "disagree": 0, "too_close_to_tell": 1}}, "LDA against r²SCAN+rVV10": {"on_each_member's_sign": {"agree": 9, "disagree": 0}, "on_each_pair's_order": {"agree": 35, "disagree": 0, "too_close_to_tell": 1}, "mean_difference": -0.21, "mean_absolute_difference_as_percent_of_the_mean_size": 6.5, "mean_absolute_difference_in_changes_between_members_as_percent_of_their_mean_size": 17.0}}}, {"quantity": "the gap in the hollow that is lower in r²SCAN+rVV10, in eV", "methods_and_checks": ["Plane-wave PAW DFT in VASP, for free-standing layers with static nuclei, each in its method's own structure. Any values in HSE06 or the RPA are instead single points on the r²SCAN+rVV10 structures. Each layer's type of structure is assumed, and it may never have been made in that form. r²SCAN+rVV10's steps are 10% off measured ones in bilayers and 20% in thicker stacks, for BN and dichalcogenides. It puts MoS₂'s above those of WS₂, MoSe₂ and WSe₂, where the one study of all four puts it lowest. Barriers, binding energies and gaps weren't checked against measurements, and the one wall's width that was is 51% too large. "], "members": [{"member": "H-MoSTe (S–Mo–Te from the bottom)", "r²SCAN+rVV10": 0.56, "LDA": 0.342, "HSE06": 0.898}, {"member": "H-MoSTe (Te–Mo–S from the bottom)", "r²SCAN+rVV10": 0.616, "LDA": 0.817, "HSE06": 0.947}, {"member": "H-WSTe (S–W–Te from the bottom)", "r²SCAN+rVV10": 0.804, "LDA": 0.55, "HSE06": 1.159}, {"member": "H-WSTe (Te–W–S from the bottom)", "r²SCAN+rVV10": 0.511, "LDA": 0.792, "HSE06": 0.83}, {"member": "MoSSe (Se–Mo–S from the bottom)", "r²SCAN+rVV10": 1.309, "LDA": 1.12, "HSE06": 1.7}, {"member": "MoSSe (S–Mo–Se from the bottom)", "r²SCAN+rVV10": 0.843, "LDA": 0.866, "HSE06": 1.164}, {"member": "MoSe₂", "r²SCAN+rVV10": 1.362, "LDA": 1.094, "HSE06": 1.784}, {"member": "WSSe (Se–W–S from the bottom)", "r²SCAN+rVV10": 1.282, "LDA": 1.123, "HSE06": 1.691}, {"member": "WSSe (S–W–Se from the bottom)", "r²SCAN+rVV10": 1.122, "LDA": 1.06, "HSE06": 1.49}], "agreement": {"margin": 0.02, "all methods": {"on_each_member's_sign": {"agree": 9, "disagree": 0}, "on_each_pair's_order": {"agree": 29, "disagree": 5, "too_close_to_tell": 2}}, "LDA against r²SCAN+rVV10": {"on_each_member's_sign": {"agree": 9, "disagree": 0}, "on_each_pair's_order": {"agree": 30, "disagree": 5, "too_close_to_tell": 1}, "mean_difference": -0.0717, "mean_absolute_difference_as_percent_of_the_mean_size": 19.7, "mean_absolute_difference_in_changes_between_members_as_percent_of_their_mean_size": 57.1}, "HSE06 against r²SCAN+rVV10": {"on_each_member's_sign": {"agree": 9, "disagree": 0}, "on_each_pair's_order": {"agree": 34, "disagree": 0, "too_close_to_tell": 2}, "mean_difference": 0.362, "mean_absolute_difference_as_percent_of_the_mean_size": 38.7, "mean_absolute_difference_in_changes_between_members_as_percent_of_their_mean_size": 11.3}}}]}